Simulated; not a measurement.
{"formula": "MnC4H4O4·4H2O", "space_group": "P-1", "property": "lattice thermal conductivity", "of": {"temperature_K": 600}, "method": {"name": "the phonons' Boltzmann equation with three-phonon, four-phonon and isotope scattering but none by spins, and wave-like tunnelling between branches, on forces from r²SCAN+U+rVV10", "program": "The DFT code, phono3py 4.13 and FourPhonon 1.3, with our own scripts for the force constants", "known_error": "In our tests near 300 K, some in PBEsol, crystals that were too anharmonic for this method or had imaginary modes came out at 0.3 to 4 times the measured value."}, "notes": ["The forces are those of the ferromagnetic state that was calculated, at 0 K. Heat that the spins carry is left out, and so is their scattering of phonons. That scattering would lower the lattice's part, above all where the spins are disordered. In our test at 300 K, MnF₂, MnO and MnTe, and NiO and Fe₂O₃ with a U, came out at 0.7 to 1.4 times their measured conductivities, but Cr₂O₃ at 3.4 times.", "An element's sites are numbered in the order in which the structure lists them.", "Wavevectors q are in the reciprocal axes of the conventional cell.", "The remaining notes are on the crystal's structure and ground state.", "In our tests on oxides of divalent Mn or Ni, the gap in r²SCAN with a U was mostly too narrow, by up to 1.8 eV.", "r²SCAN+U+rVV10 can choose the wrong magnetic order, or give one to a crystal that really has none."], "caution": "Some of these results are doubtful; see the notes after them.", "structure": {"cell": {"a": 5.212, "b": 5.298, "c": 7.781, "alpha": 84.19, "beta": 76.22, "gamma": 78.66}, "sites": [["Mn", "1a", 0, 0, 0], ["H", "2i", 0.1312, 0.3205, 0.3484], ["H", "2i", 0.1525, 0.4389, 0.6504], ["H", "2i", 0.2019, 0.4496, 0.058], ["H", "2i", 0.2725, 0.8396, 0.6414], ["H", "2i", 0.4299, 0.259, 0.9465], ["H", "2i", 0.442, 0.9974, 0.7102], ["C", "2i", 0.0309, 0.5083, 0.4002], ["C", "2i", 0.2109, 0.6978, 0.3154], ["O", "2i", 0.2351, 0.2872, -0.0006], ["O", "2i", 0.2515, 0.7276, 0.1452], ["O", "2i", 0.3006, 0.8919, 0.7518], ["O", "2i", 0.3162, 0.8138, 0.4039]], "relaxed_in": "r²SCAN+U+rVV10 (U = 1.7 eV on Mn)", "starting_structure": "a measured one from the Crystallography Open Database"}, "values": {"conductivity_W_per_m_K": null}, "ground_state": {"method": "r²SCAN+U+rVV10", "program": "dft", "energy_above_hull_meV_per_atom": 51, "magnetic_order": "ferromagnetic", "kind_of_order_is_decided_in_this_method": false}, "notes_on_the_results": {"notes": ["The conductivity isn't settled, since at 600 K the calculated widths of its phonons are on average 61.1% of their frequencies, counting none as over 100%, and we trust this perturbation theory only up to 8%. Without four-phonon scattering, whose calculated rates are unsure once they are so high, the mean width would be 8.3%. The fitted force constants give no imaginary phonon.", "Much of the heat would pass by tunnelling between modes, which this method overestimates in a crystal of weakly bound layers, chains or molecules. The solution itself came to 3.00 W/(m K), as a mean over directions. That and the figures below may be far off, and count as no values. In our tests, crystals that were too anharmonic mostly came out at 0.4 to 0.9 times their measured conductivities, but CuI at 4 times. The force constants were fitted to the forces in 142 randomly displaced supercells, with Born charges found by perturbation theory with PBEsol+U, on the crystal as relaxed in that, with a U of 3.9 eV on Mn.", "By direction, the solution came to 3.21 W/(m K) along a, 3.14 along b and 3.00 along c, and its principal values are 1.96, 3.05 and 3.99. The lowest lies 43° from the normal to a and c. The lowest isn't settled, since much of it is tunnelling between modes, which this method overestimates across weakly bound layers or chains. The middle principal value, 3.05, may be too high, since 96% of it is tunnelling between modes, which this method overestimates across weakly bound chains or molecules.", "The heat capacity is 3.30 MJ/(m³ K). In displacements as large as classical thermal motion's, the cubic forces are 22% of the harmonic ones. The strongest bonds set that figure, which says little of a loosely held atom. Over all the modes, most of which carry little heat, the phonons' widths are on average 61.1% of their frequencies, and would be 8.3% without four-phonon scattering. Four-phonon collisions make 65% of the scattering of those that carry the heat.", "Half of the heat is carried by phonons below 75 cm⁻¹, and nine tenths below 415, in a spectrum that reaches 3519 and whose widest gap runs from 1732 to 3012. Half is carried by free paths of over 0.29 nm, in modes that hold 1.5% of the heat capacity. Half is carried by phonons that are faster than 2.3 km/s, and half by those that live longer than 0.14 ps. These medians follow whichever modes still carry the heat, so more scattering can raise them.", "By frequency, in steps of 50 cm⁻¹ from zero, the shares of the heat are 34, 20, 6, 5, 6, 6, 8, 4, 6 and 3%, with 2% above 500. By branch, counted from the lowest at each wavevector, the first 6 carry 12, 33, 6, 2, 1 and 1%, and the other 69 together 45%.", "These are the 8 modes with the largest shares of the heat on this mesh of 245 wavevectors, each with its number of equivalent wavevectors, its frequency, speed and lifetime, and their joint share: branch 2 at q = (1/7, 0, 1/5), ×2, 30 cm⁻¹, 3.2 km/s, 1.6 ps, 4.7%; branch 2 at q = (0, 1/7, 0), ×2, 25 cm⁻¹, 3.3 km/s, 1.1 ps, 3.5%; branch 2 at q = (0, 0, 1/5), ×2, 33 cm⁻¹, 3.8 km/s, 0.86 ps, 3.4%; branch 2 at q = (1/7, 1/7, 0), ×2, 41 cm⁻¹, 3.2 km/s, 0.86 ps, 2.4%; branch 2 at q = (2/7, 0, 1/5), ×2, 51 cm⁻¹, 3.1 km/s, 1.2 ps, 2.3%; branch 2 at q = (1/7, 0, −1/5), ×2, 49 cm⁻¹, 3.5 km/s, 0.72 ps, 1.9%; branch 2 at q = (1/7, 1/7, 1/5), ×2, 47 cm⁻¹, 3.6 km/s, 0.50 ps, 1.7%; branch 1 at q = (1/7, 0, 0), ×2, 20 cm⁻¹, 2.1 km/s, 1.3 ps, 1.6%. The modes nearest Γ also stand for the longer waves that the mesh misses, so their shares, and those of the lowest frequencies, depend on the mesh. The four-phonon rates are sampled at random, so the lifetime and share of a mode that is scattered mostly that way can be far off.", "It would be 18% higher without four-phonon scattering, the same with one isotope of each element, and the same by relaxation times, which treat every collision as resisting the flow. Tunnelling between modes gives 96% of it, or 2.9 W/(m K), which is left out of the shares of the heat above. In grains of 100 nm, whose walls scatter every phonon, it is 3.00 W/(m K), or 100% as much. That includes 2.9 W/(m K) of tunnelling, which was calculated again with the walls' scattering added to the modes' widths. Of the heat in those grains, tunnelling aside, half is carried below 80 cm⁻¹ and nine tenths below 416, and the lowest three branches carry 50%. Tunnelling isn't calculated again for the mean values without four-phonon scattering and with one isotope of each element, but is held at 2.9 W/(m K).", "By the fitted force constants, the lowest optical mode at Γ is 72 cm⁻¹, with 69% of its kinetic energy on O (46% on O4 and 16% on O1), 17% on Mn and 11% on C; and the lowest mode of the waves that double the cell, at q = (0, 0, 1/2), is 18 cm⁻¹, with 54% of its kinetic energy on O (20% on O1 and 17% on O2) and 32% on Mn. Under 40 cm⁻¹ the fit can be off by tens of cm⁻¹, and can hide a weak instability. A mode can be low because its atoms are heavy, so these shares needn't show which atom is held most loosely.", "At 600 K its phonons are strongly damped. Heat then also shifts their frequencies, which is left out, and can change the value by a third or more. The widths and the four-phonon share may be too high, and the conductivity too low, since the crystal has stiff bonds, with phonons up to 3519 cm⁻¹, and where such bonds swing, as in a molecular ion, this method can overstate four-phonon scattering. Hydrogen's zero-point motion is large, and its effect on the force constants is left out. In our test, r²SCAN gave LiH 1.5 times its measured conductivity, and NaH 3 times a pressed pellet's.", "In its harmonic spectrum, by frozen waves, a mode at Γ or on the zone's boundary is too soft, beside the calculation's noise, to be sure of its frequency or that it's real.", "The remaining notes are on the crystal's structure and ground state.", "Its volume ends 5% smaller than in the measured structure from which it began. The calculation leaves out thermal and zero-point expansion.", "The magnetic order is undecided, since the lowest states are too close to rank with confidence."]}, "run_times": {"this_property": ["Drawing of randomly displaced supercells: 4 s on 4 vCPUs (AMD EPYC).", "r²SCAN+U+rVV10 single point, 146 runs (spin-polarised): from 8 s (100 atoms, 4 k-points) to 28 s (125 atoms, 2×2×2 k-mesh) on 16 vCPUs, summing to 35 min.", "PBEsol+U single point (25 atoms, 60 k-points, spin-polarised): 8 s on 16 vCPUs (AMD EPYC).", "PBEsol+U relaxation, 3 runs (25 atoms, spin-polarised): from 10 s (60 k-points, 2 steps) to 23 s (60 k-points, 14 steps) on 16 vCPUs (AMD EPYC), summing to 50 s.", "PBEsol+U single point with band energies, 3 runs (25 atoms, 196 k-points, spin-polarised): from 17 s (bands at 61 k-points) to 22 s (bands at 191 k-points) on 16 vCPUs (AMD EPYC), summing to 58 s.", "PBEsol+U DFPT permittivity and Born charges with their ground state (25 atoms, 60 k-points, further k-points of its own for the field's response, spin-polarised): 30 s on 16 vCPUs (AMD EPYC).", "phono3py and FourPhonon, phonon Boltzmann transport with three-phonon scattering and randomly sampled four-phonon processes, after a fit of force constants to given forces (25 atoms, 245 three-phonon q-points): 29 min on 16 vCPUs (AMD EPYC).", "Together these used 18 vCPU-hours."]}}